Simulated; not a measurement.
{"formula": "Ti2V5W5", "space_group": "P3m1", "property": "magnetic ground state among collinear orders", "method": {"name": "r²SCAN", "program": "dft", "known_error": "On metals of V to Ni other than oxides and halides in our tests, it told rightly whether a magnet has a net moment or is an antiferromagnet in 82 of 96, made strong magnets' net moments 14% too large on average, and gave moments to 13 of 22 that have no magnetic order. Its competing phases and elements may have used any of our builds. Put on one zero, their energies agreed within 0.13 meV per atom in nine of ten, but about one magnetic run in fifty ended in another state."}, "notes": ["The moments are spins alone, and a site's is that within a sphere whose radius is about 0.4 of its atom's shortest bond.", "A label such as Ti1 counts that element's sites, in the structure's order.", "The values with spin–orbit coupling rest on a further run, with no atom moved and the spins started along c. All the others leave it out.", "Moments that are too large can reverse the polarisation's sign, as they do in iron.", "In our tests r²SCAN made most magnetic metals' net moments too large, a few by over half. A weak moment can be several times too large, and even a large one may not be real."], "caution": "Some of these results are doubtful; see the notes after them.", "structure": {"cell": {"a": 4.387, "c": 10.771}, "sites": [["Ti", "1a", 0, 0, 0], ["Ti", "1a", 0, 0, 0.4971], ["V", "1a", 0, 0, 0.2478], ["V", "1a", 0, 0, 0.7459], ["V", "1b", "1/3", "2/3", 0.4087], ["V", "1b", "1/3", "2/3", 0.6595], ["V", "1c", "2/3", "1/3", 0.0868], ["W", "1b", "1/3", "2/3", 0.1623], ["W", "1b", "1/3", "2/3", 0.9113], ["W", "1c", "2/3", "1/3", 0.3331], ["W", "1c", "2/3", "1/3", 0.5827], ["W", "1c", "2/3", "1/3", 0.8318]], "relaxed_in": "r²SCAN", "starting_structure": "a calculated one from the Alexandria database"}, "values": {"magnetic_order": "ferrimagnetic", "kind_of_order_is_decided_in_this_method": true, "net_moment_μB_per_formula_unit": 3.94, "magnetisation_T": 0.26, "site_moments_μB": {"Ti1": 0.48, "Ti2": 0.53, "V1": 0.66, "V2": 1.13, "V3": 0.68, "V4": -0.41, "V5": 0.55, "W1": -0.17, "W2": 0.06, "W3": -0.19, "W4": 0.08, "W5": -0.14}, "spin_polarisation_at_fermi_level_percent": -12, "with_spin_orbit": {"sizes_of_spin_moments_μB": {"Ti": 0.52, "V": {"from": 0.4, "to": 1.11}, "W": {"from": 0.06, "to": 0.19}}, "net_spin_moment_μB_per_formula_unit": 4.03}, "without_it_on_the_same_k_points": {"sizes_of_spin_moments_μB": {"Ti": 0.53, "V": {"from": 0.4, "to": 1.12}, "W": {"from": 0.06, "to": 0.2}}, "net_spin_moment_μB_per_formula_unit": 4.12}, "list_of_orders": [{"order": "the ground state's order (spins opposed in none of the Ti2–V2 pairs at 2.68 Å, none of the Ti2–V1 pairs at 2.69 Å, all of the V2–V4 pairs at 2.70 Å, all of the V3–V4 pairs at 2.70 Å and all of the Ti1–V4 pairs at 4.46 Å)", "energy_meV_per_magnetic_atom": 0}, {"order": "spins opposed in none of the Ti2–V2 pairs at 2.68 Å, all of the Ti2–V1 pairs at 2.69 Å, all of the V2–V4 pairs at 2.70 Å, all of the V3–V4 pairs at 2.70 Å and all of the Ti1–V4 pairs at 4.46 Å", "energy_meV_per_magnetic_atom": 6.7}, {"order": "spins opposed in 2/3 of the V2–V4 pairs at 2.70 Å and all of the V3–V4 pairs at 2.70 Å (0.1 μB on Ti and 0.2 to 1.1 μB on V)", "energy_meV_per_magnetic_atom": 14.1}]}, "ground_state": {"method": "r²SCAN", "program": "dft", "energy_above_hull_meV_per_atom": 29}, "notes_on_the_results": {"notes": ["By their coarse meshes of k-points, the list's energies can be several meV off.", "The polarisation is averaged over about 0.1 eV, and is negative since it favours the minority spin.", "This is the lowest state found from 47 collinear starts. The list's distances and energies, per magnetic atom, are from rougher runs with fewer k-points, on the structure relaxed from parallel spins. Some spins of a parallel start turned over by themselves, so there is no relaxed parallel state to compare with. The list leaves out further states, from +15.8 up. The atoms that count as magnetic here are 4/5 of the V."]}}